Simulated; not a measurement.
{"formula": "LaAg3In2", "space_group": "C2/m", "property": "plasma frequency and Fermi velocity", "method": {"name": "r²SCAN", "program": "The DFT code and BoltzTraP2 26.3.1", "known_error": "In our tests on 28 metals, its plasma frequencies missed the measured ones by 13% in the median and were mostly too high, most of all in the magnets Fe and FeSn, at 1.7 and 2.6 times the measured."}, "notes": ["BoltzTraP2 interpolated the bands from 1675 irreducible k-points. The sums over the Fermi surface are at 300 K, without spin–orbit coupling. The plasma frequency is Drude's, unscreened. All electrons are taken to have one mean free path λ, which isn't calculated. Correlations that make electrons heavier are left out."], "caution": "The crystal's structure or ground state is in some doubt; see the notes after the results.", "structure": {"cell": {"a": 17.432, "b": 4.772, "c": 6.67, "beta": 102.16}, "sites": [["La", "4i", 0.1204, 0, 0.1491], ["Ag", "4i", 0.0688, 0, 0.6511], ["Ag", "4i", 0.3036, 0, 0.0803], ["Ag", "4i", 0.3682, 0, 0.4975], ["In", "4i", 0.2307, 0, 0.6604], ["In", "4i", 0.4853, 0, 0.2159]], "relaxed_in": "r²SCAN", "starting_structure": "a calculated one from the Alexandria database"}, "values": {"plasma_frequency_eV": 3.31, "rms_fermi_velocity_1e5_m_per_s": 5.23, "resistivity_times_mean_free_path_1e-16_ohm_m2": 25.4, "lowest_plasma_frequency_eV": 2.68, "highest_plasma_frequency_eV": 3.93, "resistivity_times_mean_free_path_along_best_axis_1e-16_ohm_m2": 19.2, "resistivity_times_mean_free_path_along_worst_axis_1e-16_ohm_m2": 37.0}, "ground_state": {"method": "r²SCAN", "program": "dft", "energy_above_hull_meV_per_atom": 12, "magnetic_order": "none"}, "notes_on_the_results": {"notes": ["The plasma frequency is 3.93 eV along b, 3.19 at 29° from c and 2.68 at 19° from [101], with a root mean square of 3.31. On their own k-mesh, these sums have 0.35 states per eV and atom at the Fermi level.", "The resistivity times λ is 19.2 × 10⁻¹⁶ Ω m² along b, 25.6 at 28° from [10−1] and 37.0 at 21° from [101], with a harmonic mean of 25.4.", "The remaining notes are on the crystal's structure and ground state.", "Another structure of this formula, one built by analogy with a form of LaAg₃Al₂, in space group Cmmm, lies 8 meV per atom below the crystal."]}, "run_times": {"this_property": ["r²SCAN single point with band energies, 8 runs (12 atoms, 196 k-points): from 21 s (bands at 80 k-points) to 91 s (bands at 320 k-points) on 16 vCPUs, summing to 6.7 min.", "BoltzTraP2, band interpolation and Boltzmann transport, 4 runs (12 atoms): from 4 s (6 bands, 80 irreducible k-points) to 21 s (7 bands, 1,675 irreducible k-points) on 4 vCPUs (AMD EPYC), summing to 38 s.", "Together these used 1.8 vCPU-hours."]}}